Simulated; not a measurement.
{"formula": "Bi2ZnO4", "space_group": "C2/m", "property": "electronic permittivity and Born charges", "method": {"name": "HSE06 perturbation theory, with the ions held, on the structure from r²SCAN", "program": "dft", "known_error": "In our tests of HSE06 on 19 crystals without moments, the electronic permittivity was typically 2% from the measured one, and at worst 35% too low."}, "notes": ["The indices and the reflectance, at normal incidence, hold well below the gap and above the vibrations, and the polarisability is by Clausius and Mossotti's relation. A single permittivity is a mean over directions, and the single index and the reflectance follow from the mean electronic permittivity. The principal indices are listed lowest first, and the birefringence is their spread.", "Tensors have x along a and y in the plane of a and b, and a Born tensor is that of the atom at its site's listed position, with a row for each direction of the field. An element's sites are numbered in the structure's order.", "The structure's stability wasn't tested in HSE06.", "The values leave out spin–orbit coupling.", "The remaining notes are on the crystal's structure and ground state.", "The gap of an oxide of Zn, Cd, In or tetravalent Sn in r²SCAN is often half the real one."], "caution": "The crystal's structure or ground state is in some doubt; see the notes after the results.", "values": {"electronic_permittivity": 5.02, "refractive_index": 2.24, "principal_refractive_indices": [2.084, 2.263, 2.363], "birefringence": 0.279, "reflectance_below_the_gap": 0.146, "electronic_polarisability_Å3_per_formula_unit": 14.4, "electronic_permittivity_tensor": [[4.52, 0, -0.33], [0, 5.58, 0], [-0.33, 0, 4.95]], "born_charges_e": [{"site": "Bi", "mean": 3.93, "tensor": [[2.82, 0, -0.98], [0, 4.9, 0], [-0.97, 0, 4.07]]}, {"site": "Zn", "mean": 2.43, "tensor": [[3.1, 0, 0.51], [0, 2.52, 0], [0.41, 0, 1.68]]}, {"site": "O1", "mean": -2.57, "tensor": [[-2.16, 0, 0.29], [0, -3.3, 0], [0.66, 0, -2.25]]}, {"site": "O2", "mean": -2.58, "tensor": [[-2.21, 0, 0.43], [0, -2.86, 0], [0.11, 0, -2.66]]}]}, "structure": {"cell": {"a": 10.321, "b": 3.416, "c": 6.657, "beta": 116.09}, "sites": [["Bi", "4i", 0.2024, 0, 0.7278], ["Zn", "2a", 0, 0, 0], ["O", "4i", 0.1691, 0, 0.2997], ["O", "4i", 0.376, 0, 0.0575]], "relaxed_in": "r²SCAN", "starting_structure": "a calculated one from the Materials Project"}, "ground_state": {"method": "r²SCAN", "program": "dft", "energy_above_hull_meV_per_atom": 61, "magnetic_order": "none"}, "notes_on_the_results": {"notes": ["Light that passes straight through the layers has indices of 2.121 and 2.363, which differ by 0.242.", "The remaining notes are on the crystal's structure and ground state.", "The crystal's relaxation began in space group P-1 with 14 atoms in the primitive cell, and ended within 0.03 Å of the higher symmetry of space group C2/m.", "Another structure of this formula, one built by analogy with a form of ZnSb₂O₄, in space group P4_2/mbc, lies 12 meV per atom below the crystal."]}, "run_times": {"this_property": ["HSE06 single point (7 atoms, 45 k-points): 8 s on 16 vCPUs (Intel Xeon).", "HSE06 DFPT permittivity and Born charges with their ground state (7 atoms, 45 k-points, further k-points of its own for the field's response): 20 s on 16 vCPUs (AMD EPYC).", "Together these used 7.5 vCPU-minutes."]}}